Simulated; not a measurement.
{"formula": "Sb", "space_group": "I4_1/amd", "property": "Bader charges", "method": {"name": "r²SCAN+rVV10, with Bader's analysis of the density", "program": "our DFT code", "known_error": "In our tests on over 100 crystals, our DFT code's and VASP's mean charges of an element differed by 0.01 e in the median, and by about 0.3 e at most, in perchlorates, where our DFT code's match a calculation with all the electrons."}, "notes": ["A Bader charge is not an oxidation state: in a salt it's usually smaller, and in an alloy it also counts how the atoms share the space.", "Our own script averages the atoms' charges, and gives any maximum of the density on a bond between two like atoms of a non-metal or metalloid to those atoms.", "Electrons between the atoms, as in an electride, count as an atom's unless the density has a maximum there.", "The values leave out spin–orbit coupling."], "caution": "The crystal's structure or ground state is in some doubt; see the notes after the results.", "structure": {"origin_choice": 2, "cell": {"a": 6.025, "c": 3.158}, "sites": [["Sb", "4a", 0, 0.75, 0.125]], "relaxed_in": "r²SCAN+rVV10", "starting_structure": "a calculated one from the Alexandria database"}, "values": {"mean_charges_e": {"Sb": 0.0}, "mean_basin_volumes_Å3": {"Sb": 28.6}}, "ground_state": {"method": "r²SCAN+rVV10", "program": "our DFT code", "energy_above_hull_meV_per_atom": 159, "magnetic_order": "none"}, "notes_on_the_results": {"notes": ["The remaining notes are on the crystal's structure and ground state.", "Another structure of this formula, a measured one (COD 9009655) in space group R-3m, whose strongest bonds, judged by their lengths, form layers, lies 159 meV per atom below the crystal."]}, "run_times": {"this_property": ["Our DFT code, r²SCAN+rVV10 single point with Bader charges (2 atoms, 3,993 k-points): 18 s on 4 vCPUs (Intel Xeon)."]}}